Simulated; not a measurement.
{"formula": "YSc3Fe", "space_group": "Pm-3m", "property": "optical response and colour of a metal", "method": {"name": "r²SCAN", "program": "dft", "known_error": "In our tests on 21 metals, its reflectance near 633 nm missed the measured one by 4 percentage points in the median, but by 19 to 28 in copper, TiN and AuAl₂, and in an earlier test by 38 in VN."}, "notes": ["The spectrum is that of independent particles, without local fields or spin–orbit coupling. The free electrons' damping isn't calculated, but taken as 0.1 eV. The transitions between bands are smeared by 0.1 eV, and their lifetimes, which would smooth peaks and dips, are left out.", "A reflectance is a flat surface's at normal incidence, and the colour is that of its mirror reflection in daylight. They and ε are means over polarisations. The film is free-standing and has that mean ε, and the sunlight is AM1.5G. The sphere is far smaller than the wavelength, and a value for a range is a mean over photon energy.", "These are the figures of the magnetic order that is given, and can change much with that order. The plasma energy and colour can be far off if the moments are false.", "The lowest plasmon is taken as the first energy at which ε₁ rises through zero with an ε₂ under 2, or under 5 if that zero is sharp. The strongest peak of energy loss can lie far higher. Over 8 eV ε₁ often grazes zero, so the plasmon can be many eV wide, and another zero could have counted. Its energy hasn't been tested against measurement.", "The remaining notes are on the crystal's structure and ground state.", "r²SCAN puts the magnetic metals Cr, Fe and Co too low in energy beside many of their compounds, so one that has been made can seem unstable, most of all where that element is among its competing phases.", "r²SCAN can give a metal moments that are too large, or that the real one lacks, and can choose the wrong order."], "values": {"unscreened_plasma_energy_of_free_electrons_eV": 3.38, "lowest_plasmon_eV": 12.46, "interband_onset_eV": null, "reflectance_percent": {"450 nm": 60, "550 nm": 50, "633 nm": 49, "650 nm": 50}, "permittivity_at_633_nm": {"ε1": 2.9, "ε2": 18}, "interband_ε2": {"0.5 eV": 45, "0.75 eV": 27, "1 eV": 17, "1.25 eV": 17, "1.5 eV": 18, "2 eV": 18, "3 eV": 12, "5 eV": 4.9}, "colour_CIELAB": {"L*": 77, "a*": 2, "b*": -8, "C*": 9}, "sunlight_absorbed_by_an_opaque_piece_percent": 46, "daylight_through_a_10_nm_film_percent": 24, "absorption_of_a_small_sphere_in_water_um2_per_um3": {"400 to 700 nm": 15, "700 to 1350 nm": 6.8}, "mean_interband_ε2_from_800_to_2500_nm": 23}, "structure": {"cell": {"a": 4.942}, "sites": [["Y", "1a", 0, 0, 0], ["Sc", "3c", 0, 0.5, 0.5], ["Fe", "1b", 0.5, 0.5, 0.5]], "relaxed_in": "r²SCAN", "starting_structure": "a calculated one from the Alexandria database"}, "ground_state": {"method": "r²SCAN", "program": "dft", "energy_above_hull_meV_per_atom": 168, "magnetic_order": "ferrimagnetic"}, "notes_on_the_results": {"notes": ["The mean ε₁ first rises through zero at 1.11 eV, but with an ε₂ of 17 that is too damped to count as a plasmon. The lowest zero that is sharp, or has little loss, is the plasmon at 12.46 eV.", "Up to 8 eV, the mean ε₂ of the transitions between bands has local peaks of 22 at 2.5 eV and 5.0 at 6.9 eV. It is already over 1 at 0.3 eV, the lowest energy that is looked at, so no onset is given. A clear window, in which it stays under 1 just above the plasmon, is looked for only where the plasmon lies under 5 eV.", "The absorption of a small sphere of it in water has no strong, clear peak between 0.5 and 5 eV, but rises to 91 μm² per μm³ by 5 eV. The sphere's plasmon needs ε₁ near −3.5 and a small ε₂."]}, "run_times": {"this_property": ["r²SCAN single point with independent-particle optics (5 atoms, 1,024 k-points, 91 bands, k·p interpolation between the k-points, spin-polarised): 2.0 min on 4 vCPUs (Intel Xeon)."]}}